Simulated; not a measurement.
{"formula": "YbMn2", "space_group": "Ama2", "property": "altermagnetism and spin splitting", "method": {"name": "r²SCAN", "program": "dft", "known_error": "Its classing of a given order agreed with a second analysis for all 137 antiferromagnets in our tests, so it is as sure as the calculated order and structure."}, "notes": ["The values leave out spin–orbit coupling.", "The remaining notes are on the crystal's structure and ground state.", "r²SCAN binds trivalent Yb too weakly, by about 0.6 eV for each Yb atom beyond its usual error, and divalent YbCl₂ by 0.4, in our tests against measurement. It also puts Yb's filled 4f levels too high, which narrows the gap of a compound of divalent Yb or closes it.", "A non-collinear magnetic order, of which none was calculated, may be lower.", "r²SCAN can give a metal moments that are too large, or that the real one lacks, and can choose the wrong order.", "r²SCAN's large moments on Mn made several metals' volumes over 5% too large in our tests."], "caution": "The crystal's structure or ground state is in some doubt; see the notes after the results.", "structure": {"cell": {"a": 9.012, "b": 9.665, "c": 5.557}, "sites": [["Yb", "8c", 0.0627, 0.1661, 0], ["Mn", "4a", 0, 0, 0.4752], ["Mn", "4b", 0.25, 0.1608, 0.5185], ["Mn", "4b", 0.25, 0.4098, 0.7458], ["Mn", "4b", 0.25, 0.4189, 0.2537]], "relaxed_in": "r²SCAN", "starting_structure": "a calculated one from the Materials Project"}, "values": {"is_altermagnet": false, "largest_spin_moment_within_a_sphere_μB": 3.97, "best_other_order_less_best_altermagnet_meV_per_magnetic_atom": -58}, "ground_state": {"method": "r²SCAN", "program": "dft", "energy_above_hull_meV_per_atom": 0, "magnetic_order": "antiferromagnetic"}, "notes_on_the_results": {"notes": ["In the calculated order, spins are opposed in all of the Mn2–Mn4 pairs at 2.68 Å and in all of the Mn2–Mn3 pairs at 2.72 Å. An element's sites are numbered as they come in the structure. The real crystal's pattern can be another.", "It isn't an altermagnet, since a translation takes one spin's atoms to the other's, which makes the two spins' bands the same at every k-point. Of the orders that were searched, the best altermagnet lies 58 meV per Mn higher. That compares the best order of each sort on the structure and k-points of the search's rougher runs, and so leaves out what each gains by relaxing.", "The remaining notes are on the crystal's structure and ground state.", "The crystal's relaxation began in space group P6_3/mmc with 12 atoms in the primitive cell, and didn't keep that symmetry.", "Spin–orbit coupling takes the ground state's density of states at the Fermi level from 1.07 to 1.67 per eV per atom. So large a change may come from a sharp peak, and is then unreliable."]}}